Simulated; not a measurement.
{"formula": "Pb7SnTe8", "space_group": "Fm-3m", "property": "lattice thermal conductivity", "of": {"temperature_K": 300}, "method": {"name": "the phonons' Boltzmann equation with three-phonon, four-phonon and isotope scattering, and wave-like tunnelling between branches, on forces from r²SCAN+rVV10", "program": "The DFT code, phono3py 4.13 and FourPhonon 1.3, with our own scripts for the force constants", "known_error": "In our test of r²SCAN near 300 K on 7 crystals with such strongly damped phonons, it was typically a factor of 1.4 from the measured value, and mostly too low."}, "notes": ["The conductivity is the ordered model's. Scattering by disorder is left out, so the disordered alloy's may be several times lower, above all where it mixes unlike masses.", "The conductivity is a mean over directions, for the perfect lattice as it is at 0 K, whether or not that survives to this temperature.", "The force constants were fitted to the forces in 40 randomly displaced supercells, with Born charges found by perturbation theory with r²SCAN.", "The strongest bonds set the cubic forces' share, which says little of a loosely held atom.", "The carriers' medians are weighted by the heat that each mode carries, and that of the free path needn't be the product of the other two. These medians follow whichever modes still carry the heat, so more scattering can raise them.", "Branches are counted from the lowest at each wavevector.", "The phonons' mesh has 343 wavevectors, and a listed mode's share of the heat is that of all its equivalent wavevectors together. The modes nearest Γ also stand for the longer waves that the mesh misses, so their shares, and those of the lowest frequencies, depend on the mesh. The four-phonon rates are sampled at random, so the lifetime and share of a mode that is scattered mostly that way can be far off.", "Tunnelling between branches is in the conductivity, and is left out of the shares of the heat and of the medians. Tunnelling isn't calculated again for any figure in grains, with one isotope or without four-phonon scattering.", "The grains' walls are taken to scatter every phonon.", "This cell is nearly made up of copies of a smaller one, whose branches it folds together, so tunnelling's share isn't settled. In our test, on structures that a learned potential relaxed and with its forces, practically pure MgO, Si and AlN in cells of 16 to 64 atoms got 11 to 25% less conductivity than in their own cells, and up to 22% of it counted as tunnelling, against under 1%.", "Wavevectors q are in the reciprocal axes of the conventional cell.", "The vibrations are calculated without spin–orbit coupling, which can shift them with such heavy atoms.", "The remaining notes are on the crystal's structure and ground state.", "Without spin–orbit coupling, the gap in r²SCAN+rVV10 of a compound of Pb, Bi or Po can be far wider than the real one, as it is in PbTe and Bi₂Te₃.", "With spin–orbit coupling a gap in r²SCAN+rVV10 is usually too narrow, so it needn't be nearer the real one than the gap without."], "caution": "Some of these results are doubtful; see the notes after them.", "structure": {"cell": {"a": 12.943}, "sites": [["Pb", "4a", 0, 0, 0], ["Pb", "24d", 0, 0.25, 0.25], ["Sn", "4b", 0.5, 0.5, 0.5], ["Te", "8c", 0.25, 0.25, 0.25], ["Te", "24e", 0.2527, 0, 0]], "relaxed_in": "r²SCAN+rVV10", "starting_structure": "an ordered model of a disordered alloy, made by putting other elements into a structure from the Materials Project or the Crystallography Open Database and relaxing it with the learned potential PET-OMat"}, "values": {"conductivity_W_per_m_K": 1.2, "isotopically_pure_conductivity_W_per_m_K": 1.2, "conductivity_in_100_nm_grains_W_per_m_K": 1.1, "lattice_thermal_diffusivity_mm2_per_s": 0.99, "isochoric_heat_capacity_MJ_per_m3_K": 1.21, "heat_carriers": {"median_free_path_nm": 3.7, "median_speed_km_per_s": 1.3, "median_lifetime_ps": 2.7, "percent_of_heat_capacity_that_carries_half_the_heat": 9.3}, "frequency_below_which_heat_is_carried_cm-1": {"50%": 39, "90%": 86}, "percent_of_heat_by_frequency_cm-1": {"0 to 20": 13, "20 to 30": 16, "30 to 40": 23, "40 to 50": 12, "50 to 60": 7, "60 to 70": 6, "70 to 80": 6, "80 to 90": 9, "90 to 100": 5, "over 100": 2}, "percent_of_heat_by_branch": {"1": 14, "2": 10, "3": 7, "4": 5, "5": 4, "6": 4, "7 to 48": 56}, "modes_that_carry_the_most_heat": [{"branch": 3, "at": "q = (1/7, 1/7, 1/7)", "equivalent_wavevectors": 8, "frequency_cm-1": 18, "speed_km_per_s": 2.8, "lifetime_ps": 14, "percent_of_heat": 4.0}, {"branch": 1, "at": "q = (5/7, 3/7, 1/7)", "equivalent_wavevectors": 48, "frequency_cm-1": 26, "speed_km_per_s": 1.5, "lifetime_ps": 7.2, "percent_of_heat": 2.3}, {"branch": 5, "at": "q = (2/7, 2/7, 0)", "equivalent_wavevectors": 12, "frequency_cm-1": 32, "speed_km_per_s": 2.8, "lifetime_ps": 4.8, "percent_of_heat": 1.7}, {"branch": 2, "at": "q = (3/7, 1/7, 1/7)", "equivalent_wavevectors": 24, "frequency_cm-1": 18, "speed_km_per_s": 1.9, "lifetime_ps": 6.2, "percent_of_heat": 1.7}, {"branch": 1, "at": "q = (3/7, 3/7, 1/7)", "equivalent_wavevectors": 24, "frequency_cm-1": 21, "speed_km_per_s": 1.8, "lifetime_ps": 6.7, "percent_of_heat": 1.6}, {"branch": 7, "at": "q = (2/7, 0, 0)", "equivalent_wavevectors": 6, "frequency_cm-1": 28, "speed_km_per_s": 3.5, "lifetime_ps": 4.3, "percent_of_heat": 1.4}, {"branch": 4, "at": "q = (5/7, 3/7, 1/7)", "equivalent_wavevectors": 48, "frequency_cm-1": 34, "speed_km_per_s": 1.6, "lifetime_ps": 4.2, "percent_of_heat": 1.4}, {"branch": 1, "at": "q = (3/7, 1/7, 1/7)", "equivalent_wavevectors": 24, "frequency_cm-1": 17, "speed_km_per_s": 1.6, "lifetime_ps": 6.4, "percent_of_heat": 1.3}], "heat_capacity_weighted_anharmonic_linewidth_percent_of_frequency": 6.6, "cubic_forces_at_classical_thermal_displacements_percent_of_harmonic": 26, "four_phonon_percent_of_heat_carrying_phonons_scattering": 21, "tunnelling_percent_of_conductivity": null}, "ground_state": {"method": "r²SCAN+rVV10", "program": "dft", "energy_above_hull_meV_per_atom": 2, "magnetic_order": "none"}, "notes_on_the_results": {"notes": ["The conductivity would be 24% higher without four-phonon scattering, and 5% lower in the relaxation-time approximation.", "Our own correction for the longest sound waves, which phono3py's mesh samples poorly, gives 4% of the conductivity.", "At 300 K its phonons are strongly damped. Heat then also shifts their frequencies, which is left out, and can change the value by a third or more.", "A separate calculation of its harmonic spectrum, by frozen waves, found no imaginary mode at its own wavevectors."]}, "run_times": {"this_property": ["Drawing of randomly displaced supercells: 1 s on 4 vCPUs (AMD EPYC).", "r²SCAN+rVV10 single point, 44 runs: from 13 s (48 atoms, 4 k-points) to 2.3 min (64 atoms, 9 k-points) on 16 vCPUs, summing to 37 min.", "r²SCAN DFPT permittivity and Born charges with their ground state (16 atoms, 4×4×4 k-mesh, 7×7×7 k-mesh for the density and further k-points of its own for the field's response): 75 s on 16 vCPUs (AMD EPYC).", "phono3py and FourPhonon, phonon Boltzmann transport with three-phonon scattering and randomly sampled four-phonon processes, after a fit of force constants to given forces (16 atoms, 343 three-phonon q-points): 46 s on 16 vCPUs (Intel Xeon).", "Together these used 10 vCPU-hours."]}}